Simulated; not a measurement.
{"formula": "MgTe", "space_group": "F-43m", "property": "Seebeck coefficient against doping and temperature", "of": {"carriers": "electrons"}, "method": {"name": "Boltzmann equation at a constant relaxation time, on r²SCAN's bands with spin–orbit coupling and without rVV10", "program": "The DFT code and BoltzTraP2 26.3.1"}, "notes": ["BoltzTraP2 interpolated the bands from 99 k-points that symmetry leaves distinct, and misses further points near the edges by about 1 meV.", "Each mass is that of one parabolic band with as many electrons and the same conductivity or Seebeck coefficient.", "While one sign of carrier conducts, the coefficient depends on how the relaxation time changes with energy, and not on its length. The second set of values has scattering in proportion to the density of states, which in doped crystals missed measurements by more, nearly always falling short, and sometimes had the wrong sign.", "The highest power factor is sought among the dopings of 10¹⁷ to 10²¹ per cm³ that give the coefficient the carriers' own sign, and leave the Fermi level within 0.5 eV of the gap.", "Doping only moves the Fermi level in the static crystal's bands, which is crude at 10²¹ per cm³. Phonon drag and polarons are left out, and whether the crystal can be so doped or so heated isn't calculated.", "The remaining notes are on the crystal's structure and ground state.", "The gap in r²SCAN+rVV10 is typically 20 to 30% too narrow, by our tests.", "With spin–orbit coupling a gap in r²SCAN+rVV10 is usually too narrow, so it needn't be nearer the real one than the gap without."], "caution": "Some of these results are doubtful; see the notes after them.", "values": {"net_doping_per_cm3": [1e+18, 1e+19, 1e+20, 1e+21], "seebeck_coefficient_microvolt_per_K": {"300 K": [-422, -248, -107, -30], "600 K": [-553, -358, -180, -60], "900 K": [-617, -420, -232, -90]}, "seebeck_coefficient_with_scattering_by_density_of_states_microvolt_per_K": {"300 K": [-266, -104, -60, -13], "600 K": [-425, -238, -108, -27], "900 K": [-513, -319, -154, -42]}, "conductivity_over_relaxation_time_1e18_per_ohm_m_s": {"300 K": [0.1, 0.94, 8.1, 64], "600 K": [0.083, 0.82, 7.7, 64], "900 K": [0.076, 0.76, 7.3, 63]}, "fermi_level_above_the_conduction_band_bottom_eV": {"300 K": [-0.04, 0.02, 0.12, 0.4], "600 K": [-0.17, -0.05, 0.09, 0.4], "900 K": [-0.33, -0.15, 0.05, 0.38]}, "conductivity_mass_in_electron_masses": {"300 K": [0.28, 0.3, 0.35, 0.44], "600 K": [0.34, 0.34, 0.37, 0.44], "900 K": [0.37, 0.37, 0.39, 0.45]}, "seebeck_mass_in_electron_masses": {"300 K": [0.57, 0.67, 0.84, 1.0], "600 K": [0.79, 0.81, 0.87, 1.0], "900 K": [0.87, 0.88, 0.91, 1.1]}, "highest_power_factor_over_relaxation_time_1e10_W_per_m_K2_s": {"300 K": 9.4, "600 K": 27, "900 K": 51}, "doping_at_that_power_factor_per_cm3": {"300 K": 8e+19, "600 K": 2e+20, "900 K": 6e+20}, "seebeck_coefficient_at_that_power_factor_microvolt_per_K": {"300 K": -118, "600 K": -130, "900 K": -113}, "gap_of_these_bands_eV": 2.9}, "structure": {"cell": {"a": 6.441}, "sites": [["Mg", "4a", 0, 0, 0], ["Te", "4c", 0.25, 0.25, 0.25]], "relaxed_in": "r²SCAN+rVV10", "starting_structure": "a calculated one from the Open Quantum Materials Database"}, "ground_state": {"method": "r²SCAN+rVV10", "program": "dft", "energy_above_hull_meV_per_atom": 0, "magnetic_order": "none"}, "notes_on_the_results": {"notes": ["The bands have a gap of 2.90 eV, against a gap of 3.16 eV without spin–orbit coupling.", "Within 0.3 eV of their bottom, the conduction bands have minima at Γ (one valley) and at X (3 valleys, 0.05 eV higher). Valleys with a barrier of under 15 meV between them count as one."], "on_the_method": {"known_error": "In our only tests with gaps over 1 eV in r²SCAN, on three oxides and TiCoSb, whose gaps reach 2.2 eV, it fell short of all 14 measured coefficients, typically by a third."}}, "run_times": {"this_property": ["r²SCAN single point, 2 runs (2 atoms): 3 s (5×5×5 k-mesh) and 4 s (8×8×8 k-mesh) on 4 vCPUs (Intel Xeon).", "r²SCAN single point with band energies, 2 runs (2 atoms, 5×5×5 k-mesh): 3 s (bands at 11 k-points) and 4 s (bands at 47 k-points) on 4 vCPUs.", "r²SCAN+SOC single point with band energies, 4 runs (2 atoms, 5×5×5 k-mesh): from 4 s (bands at 29 k-points) to 8 s (bands at 75 k-points) on 4 vCPUs, summing to 20 s.", "BoltzTraP2, band interpolation and Boltzmann transport (2 atoms, 10 bands, 99 irreducible k-points): 14 s on 4 vCPUs (AMD EPYC).", "BoltzTraP2, band interpolation and search for valleys (2 atoms, 10 bands, 99 irreducible k-points): 9 s on 4 vCPUs (Intel Xeon).", "Together these used 3.8 vCPU-minutes."]}}